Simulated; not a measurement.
{"formula": "Mg3Co2O7", "space_group": "Cmc2_1", "property": "electric field gradients and quadrupole couplings", "method": {"name": "r²SCAN+U (U = 2.3 eV on Co)", "program": "dft", "known_error": "In our tests on 74 crystals, none a known magnet or with a U, 83 quadrupole couplings lay typically 10% from the measured ones, but small ones can be far off, and in four salts with nearly degenerate d orbitals Fe's Mössbauer splittings were mostly 1.6 to 3 times too large."}, "notes": ["The gradients are for atoms at rest. Vzz is the tensor's principal value of largest size. A coupling is the size of eQVzz/h, for the isotope's tabulated quadrupole moment Q (Stone, IAEA, INDC(NDS)-0833, 2021). A site's number counts its element's sites in the structure's order.", "The gradients are those of the magnetic state, whose order, uneven filling of the orbitals or slight distortion can give a site a gradient or an asymmetry that the structure's symmetry forbids. Where it makes a site's atoms differ, the largest is given. An NQR line leaves out the hyperfine field of that order, which would split it.", "The remaining notes are on the crystal's structure and ground state.", "In our tests on oxides, the gap in r²SCAN with a U missed measured ones by 0.5 eV on average, and was about as often too wide as too narrow.", "r²SCAN+U can choose the wrong magnetic order, or give one to a crystal that really has none."], "caution": "The crystal's structure or ground state is in some doubt; see the notes after the results.", "structure": {"cell": {"a": 17.242, "b": 4.915, "c": 5.189}, "sites": [["Mg", "4a", 0, 0.228, 0], ["Mg", "8b", 0.192, 0.2446, 0.1552], ["Co", "8b", 0.1022, 0.2508, 0.5742], ["O", "4a", 0, 0.3818, 0.6287], ["O", "8b", 0.076, 0.0601, 0.2602], ["O", "8b", 0.1331, 0.4447, 0.8756], ["O", "8b", 0.2031, 0.1366, 0.5321]], "relaxed_in": "r²SCAN+U (U = 2.3 eV on Co)", "starting_structure": "a calculated one from the Materials Project"}, "values": {"sites": {"Mg1": {"Vzz_1e21_V_per_m2": -1.61, "asymmetry": 0.67, "isotope": "25Mg", "quadrupole_coupling_size_MHz": 7.75, "highest_NQR_line_MHz": 2.16}, "Mg2": {"Vzz_1e21_V_per_m2": 0.96, "asymmetry": 0.71, "isotope": "25Mg", "quadrupole_coupling_size_MHz": 4.63, "highest_NQR_line_MHz": 1.28}, "Co": {"Vzz_1e21_V_per_m2": -14.7, "asymmetry": 0.19, "Vzz_axis": "towards a neighbouring O", "isotope": "59Co", "quadrupole_coupling_size_MHz": 149, "highest_NQR_line_MHz": 31.9}, "O1": {"Vzz_1e21_V_per_m2": 10.2, "asymmetry": 0.46, "isotope": "17O", "quadrupole_coupling_size_MHz": 6.34, "highest_NQR_line_MHz": 1.83}, "O2": {"Vzz_1e21_V_per_m2": 11.8, "asymmetry": 0.28, "isotope": "17O", "quadrupole_coupling_size_MHz": 7.29, "highest_NQR_line_MHz": 2.15}, "O3": {"Vzz_1e21_V_per_m2": 12.1, "asymmetry": 0.45, "isotope": "17O", "quadrupole_coupling_size_MHz": 7.49, "highest_NQR_line_MHz": 2.17}, "O4": {"Vzz_1e21_V_per_m2": 12.2, "asymmetry": 0.22, "isotope": "17O", "quadrupole_coupling_size_MHz": 7.57, "highest_NQR_line_MHz": 2.25}}}, "ground_state": {"method": "r²SCAN+U", "program": "dft", "energy_above_hull_meV_per_atom": 137, "magnetic_order": "ferromagnetic", "kind_of_order_is_decided_in_this_method": false}, "notes_on_the_results": {"notes": ["By Löwdin's projections, Co's d orbitals hold 7.09 electrons, and dxy + dx²−y² − (dxz + dyz)/2 − dz² is −0.55, with z along the axis of Vzz. These counts move charge from anions to cations, so they compare only between sites with like neighbours, and to about 0.03 electron. A positive imbalance makes Vzz more positive, but uneven p orbitals, which aren't counted, often outweigh it.", "The remaining notes are on the crystal's structure and ground state.", "The crystal's relaxation began in space group Cc with 24 atoms in the primitive cell, and ended within 0.03 Å of the higher symmetry of space group Cmc2_1.", "The magnetic order is undecided, since the lowest states are too close to rank with confidence.", "The electrons with a U may settle in several states, and this is the lowest that a search found in this cell."]}, "run_times": {"this_property": ["r²SCAN+U single point with electric field gradients (24 atoms, 192 k-points, spin-polarised): 1.7 min on 16 vCPUs (AMD EPYC).", "r²SCAN+U single point (24 atoms, 192 k-points, spin-polarised): 2.1 min on 16 vCPUs (AMD EPYC).", "Together these used 61 vCPU-minutes."]}}